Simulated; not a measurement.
{"formula": "As2P", "space_group": "Cm", "property": "relaxed structure and formation energy", "method": {"name": "r²SCAN+rVV10", "program": "dft", "known_error": "On layered crystals in our tests, it missed measured formation enthalpies by 0.08 eV per atom and volumes by 1.9% on average. Its competing phases and elements may have used any of our builds. Put on one zero, their energies agreed within 0.13 meV per atom in nine of ten, but about one magnetic run in fifty ended in another state."}, "notes": ["A learned potential took the relaxation's first steps, and DFT finished it. No distortion of lower symmetry was looked for, except any that an order of spins or orbitals brings, so the crystal may be unstable against one.", "The hull is built from a list of measured and predicted phases of these elements, in the same method. Most of those were relaxed by a learned potential and then loosely by DFT, which in a few left the potential's cell as it was.", "A label such as As1 counts that element's sites, in the structure's order.", "The formation energy is relative to grey As and black P (measured enthalpies usually start from red P or else from white P, which lies higher).", "Our list of phases has no other structure of this formula, so none was compared."], "caution": "Some of these results are doubtful; see the notes after them.", "structure": {"cell": {"a": 11.093, "b": 3.514, "c": 8.303, "beta": 121.57}, "sites": [["As", "2a", 0, 0, 0], ["As", "2a", 0.1767, 0, 0.646], ["As", "2a", 0.3685, 0, 0.5766], ["As", "2a", 0.7871, 0, 0.3364], ["P", "2a", 0.5405, 0, 0.2168], ["P", "2a", 0.7522, 0, 0.869]], "relaxed_in": "r²SCAN+rVV10", "before_relaxation": {"source": "a calculated one from the Alexandria database", "space_group": "Cm", "cell": {"a": 11.599, "b": 3.555, "c": 8.677, "beta": 124.2}, "sites": [["As", "2a", 0, 0, 0], ["As", "2a", 0.1775, 0, 0.6373], ["As", "2a", 0.3687, 0, 0.582], ["As", "2a", 0.785, 0, 0.3414], ["P", "2a", 0.5406, 0, 0.2126], ["P", "2a", 0.7542, 0, 0.8591]]}}, "values": {"formation_energy_eV_per_atom": 0.041, "energy_above_hull_meV_per_atom": 41, "cohesive_energy_eV_per_atom": 3.18, "band_gap_eV": 0.36, "gap_is_direct": false, "least_direct_gap_eV": 0.41, "density_g_per_cm3": 4.36, "volume_Å3_per_atom": 22.98, "magnetic_order": "none", "dimensions_of_bonding": 2, "is_polar": true, "nearest_neighbours_Å": {"As–P": 2.36, "As–As": 2.45}, "neighbours": {"As1": "3 P (1 at 2.37 and 2 at 2.38 Å)", "As2": "2 P at 2.36 Å and 1 As at 2.48 Å", "As3": "3 As (2 at 2.45 and 1 at 2.48 Å)", "As4": "1 P at 2.37 Å and 2 As at 2.45 Å", "P1": "3 As (1 at 2.37 and 2 at 2.38 Å)", "P2": "3 As (2 at 2.36 and 1 at 2.37 Å)"}, "lowest_mixture_of_other_formulas": [{"formula": "As", "share_of_atoms": 0.667}, {"formula": "P", "share_of_atoms": 0.333}], "energy_above_that_mixture_meV_per_atom": 41}, "notes_on_the_results": {"notes": ["With a gap as narrow as this crystal's, r²SCAN+rVV10 can put the wrong valley lowest, as it does in Ge.", "Through its 3 P, As1 shares corners with 6 As (As–P–As 92 to 102°). Through its 2 P, As2 shares corners with 4 As (As–P–As 96 to 102°). Through its 1 P, As4 shares corners with 2 As (As–P–As 92°).", "The strongest bonds, judged by their lengths, form layers, and the shortest contact between those is As–As at 3.61 Å.", "No moments survive from a start with parallel spins.", "The band gap is indirect, from the zone-boundary point k = (1, 0, −0.5) to a point near k = (0.84, 0.39, −0.29). The least direct gap lies at the zone-boundary point k = (1, 0, −0.5). Here k is in the reciprocal axes of the conventional cell.", "In r²SCAN+rVV10, a gap as narrow as this crystal's is often half the real one, or less."]}, "run_times": {"relaxation_and_ground_state": ["The learned potential PET-MAD, first guess at the structure, which DFT may not use (6 atoms): 15 s on 4 vCPUs (AMD EPYC).", "r²SCAN+rVV10 single point (6 atoms, 81 k-points, spin-polarised): 17 s on 4 vCPUs (AMD EPYC).", "r²SCAN+rVV10 relaxation (6 atoms, 81 k-points, 12 steps): 23 s on 4 vCPUs (AMD EPYC).", "r²SCAN+rVV10 relaxation, 2 runs (6 atoms): 11 s (144 k-points, 8 steps) and 13 s (288 k-points, 5 steps) on 16 vCPUs (AMD EPYC).", "r²SCAN+rVV10 single point with band energies (6 atoms, 180 k-points, bands at 272 k-points): 10 s on 16 vCPUs (AMD EPYC).", "r²SCAN+rVV10 single point with band energies, 2 runs (6 atoms, 180 k-points): 11 s (bands at 15 k-points) and 13 s (bands at 31 k-points) on 4 vCPUs (AMD EPYC).", "Together these used 14 vCPU-minutes."]}}